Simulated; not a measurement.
{"material": "amorphous SiO₂/largely crystalline HfO₂ with an oxide layer of 50% Al and 50% Mg, at 3.6×10¹⁴ cations/cm²", "family": "thinner and thicker dipole layers between amorphous silica and largely crystalline hafnia", "design": {"dopant": "Mg", "codopant": "Al", "share": 50, "cations": 4}, "added_cations_1e14_per_cm2": {"Al": 1.81, "Mg": 1.81}, "method": "Learned potentials made this structure. NEP89 quenched the two films, and PET-MAD relaxed them, and then, with every mass set to 25 u, melted the middle of the stack at 5000 K, held it at 3200 K for 4.5 ps, cooled it to 1400 K in 9 ps and then to 100 K, and relaxed it. r²SCAN at 500 eV (PAW, Γ point, dipole correction) then relaxed it for up to 12 steps, towards 0.12 eV/Å. Atoms tagged 0 stayed where the potentials put them, and those tagged 2 moved as one body. The undoped stacks' and crystalline oxides' values were calculated beforehand in the DFT code, with the same PAW files. A threshold shift is the vacuum step of a blank, which is the same stack with a layer of HfO₂, less this stack's. The blank's layer has as many cations as this one. What HSE06 adds to the blank is taken from a blank with eight. No cell was tested for whether bonds still join the silica to the hafnia.", "check_against_measurements": "At this dose the method failed its check. With La, Al and Y, mean shifts from the blank were 0.165 V off, where predicting no shift gives 0.166, though the three came out in the measured order. From the stack with no layer, which wasn't the check's zero, they were 0.05 V off. The measured values were interpolated or scaled from other doses, and the other elements and quantities are unchecked at this one. Measured with Al alone, in other stacks: +40 mV for each 10¹⁴/cm² (Suarez-Segovia et al., IEEE Electron Device Letters), and +0.12 V for 0.56 nm of its oxide (Zheng et al., IEEE Transactions on Electron Devices, 2022). Measured with Mg alone, in other stacks: −0.2 V (Ritzenthaler et al., ICICDT 2015) and −0.5 V (Sato et al., VLSI Symposium 2008), both at unknown doses.", "limits": "There is no silicon channel, gate metal or fixed charge, and the layer was put at the interface by hand. The potentials have no explicit long-range electrostatics. PET-MAD's energies favour large dipoles more than r²SCAN's do, so it probably exaggerates differences between layers. The slab's free faces can set its gap. The melt's height is fixed by an assumed volume for each oxide, which the added thickness mostly repeats.", "note": "This is one small glass. Its step scatters from glass to glass by 0.6 to 1.2 V, depending on the layer, so only the mean of many is a prediction. A state's shares are as the DFT code divides it among the atoms, and another division would give other shares.", "zero_of_the_shifts": "The blank only adds HfO₂ to HfO₂, which should shift nothing, yet its vacuum step lies 0.21 ± 0.05 V from that of the stack with no layer, for an unknown cause. So the zero of these shifts is unsure by about that much, and those from the blank were mostly more negative than the measured ones. This layer's mean shift is negative from the blank and positive from the stack with no layer, so the calculation doesn't show which way it moves a threshold.", "threshold_shift_of_all_cells_V": {"mean": -0.054, "standard_error": 0.075, "cells": 126, "mean_from_the_stack_with_no_layer": 0.156}, "left_out_of_the_mean_because": "the gap was under 0.2 eV", "r2SCAN": {"vacuum_step_hafnia_less_silica_eV": -2.905, "slab_gap_eV": 0.044, "highest_filled_state_shares": {"O": 0.96, "Si": 0.04, "Hf": 0.0, "Al": 0.0, "Mg": 0.0}, "lowest_empty_state_shares": {"O": 0.4, "Si": 0.0, "Hf": 0.6, "Al": 0.0, "Mg": 0.0}, "threshold_shift_V": 1.267, "largest_force_left_eV_per_angstrom": 0.084, "dopants": {"Al": {"effective_coordination_number": 4.07, "oxygen_bond_angstrom": 1.826, "share_of_its_oxygens_on_Si": 0.78, "share_of_its_oxygens_on_Hf": 0.22}, "Mg": {"effective_coordination_number": 4.06, "oxygen_bond_angstrom": 2.098, "share_of_its_oxygens_on_Si": 0.43, "share_of_its_oxygens_on_Hf": 1.0}}, "Si_O_Si_bridges": 41, "oxygens_on_one_Si": 14, "O_O_bonds": 0}, "structure_from_the_learned_potentials": {"cell_angstrom": [10.5, 10.5, 27.0], "elements": "O O Si O Si O Si O O O O Si O Si O O Si O O O O O O Si O O O O Si O O O Si Si Si O O Si O O Si O Si O O Si Si O O Si O Si Si O Si Si O O O O O O O O O O O Si O O Si Si O O Hf Hf O O O Hf Hf O O O O Hf Hf O Hf O Hf Hf O O O O O O O Hf Hf O O O O O O O O O Hf Hf O O O Hf Hf O O Hf O Hf O O O O Hf O Hf Hf O Hf Hf O O O O O Hf O Hf O O O O O Al Mg Al O O Mg O", "tags": "000011001110110101010000001100001000010110110011101011110100011001001010111221221112122122212111212211112111122112121222212221112221122212121221111111111", "positions_angstrom": [[2.664, 7.051, 7.325], [5.564, 3.476, 7.796], [6.219, 0.589, 6.826], [2.446, 10.055, 8.736], [4.191, 3.258, 11.817], [4.347, 5.148, 16.29], [6.163, 3.412, 6.296], [1.375, 8.033, 5.292], [8.687, 9.864, 11.495], [6.787, 6.524, 9.899], [10.353, 7.355, 12.066], [8.824, 4.387, 7.114], [5.273, 4.079, 12.601], [5.421, 1.074, 13.36], [7.292, 1.156, 7.938], [1.602, 5.916, 10.742], [5.41, 6.345, 5.802], [4.085, 7.254, 9.654], [6.736, 7.254, 5.493], [0.049, 10.457, 9.824], [0.376, 8.959, 7.544], [8.032, 5.595, 7.794], [9.531, 3.603, 8.354], [0.558, 3.048, 8.376], [3.46, 4.846, 8.374], [6.916, 9.828, 6.092], [4.09, 1.694, 12.476], [6.45, 0.389, 12.311], [0.179, 8.973, 5.945], [4.008, 6.889, 5.108], [3.392, 2.081, 8.396], [5.607, 4.732, 5.478], [1.374, 4.248, 11.106], [7.649, 8.38, 6.284], [3.836, 6.4, 8.252], [9.908, 4.815, 5.973], [5.872, 1.86, 5.829], [10.106, 0.164, 11.388], [5.21, 6.528, 7.401], [1.259, 8.138, 9.914], [9.704, 3.057, 12.691], [7.77, 8.082, 7.894], [5.608, 7.366, 10.614], [9.472, 6.78, 9.623], [9.162, 8.438, 5.646], [3.307, 0.58, 7.774], [8.015, 6.793, 8.837], [9.993, 1.721, 11.783], [10.489, 4.276, 11.886], [0.934, 4.253, 5.868], [2.665, 3.863, 11.978], [4.21, 3.451, 8.66], [7.163, 9.508, 11.914], [4.683, 10.357, 14.176], [0.972, 9.467, 8.954], [5.341, 6.366, 16.625], [0.987, 2.714, 5.246], [4.531, 3.344, 10.243], [1.383, 4.032, 7.397], [1.86, 5.415, 5.234], [4.829, 0.07, 7.522], [1.242, 3.269, 9.828], [6.201, 8.859, 10.734], [2.594, 0.757, 6.319], [7.766, 3.491, 6.314], [8.167, 3.342, 12.733], [0.278, 0.039, 5.439], [2.464, 6.873, 5.705], [7.22, 8.362, 13.054], [0.528, 1.597, 7.628], [0.24, 7.041, 10.579], [1.073, 1.298, 6.098], [7.385, 8.666, 16.079], [10.327, 8.713, 16.642], [0.296, 6.635, 16.349], [2.046, 8.602, 21.471], [0.576, 8.605, 20.078], [4.664, 1.364, 16.366], [8.547, 8.613, 19.87], [2.048, 1.6, 21.47], [8.572, 8.788, 17.681], [9.652, 10.464, 18.259], [6.861, 6.174, 17.12], [0.901, 10.354, 21.892], [1.912, 10.314, 17.896], [2.047, 5.098, 21.468], [9.964, 3.352, 20.355], [3.867, 3.357, 18.276], [7.301, 5.104, 21.455], [3.345, 6.851, 21.841], [4.71, 6.853, 20.365], [3.295, 1.508, 17.72], [3.344, 10.352, 21.846], [9.756, 3.323, 18.181], [1.703, 7.179, 14.961], [2.599, 8.154, 12.719], [8.547, 1.603, 19.873], [6.177, 2.183, 14.213], [0.579, 5.101, 20.072], [4.708, 10.352, 20.368], [3.026, 5.132, 17.736], [7.096, 0.036, 17.609], [4.475, 10.19, 18.25], [1.832, 6.946, 17.808], [3.293, 8.606, 19.885], [7.128, 5.302, 14.33], [9.424, 6.845, 18.124], [4.5, 6.914, 18.041], [7.157, 3.292, 17.673], [5.823, 8.604, 20.072], [4.711, 3.352, 20.365], [0.109, 3.291, 16.069], [9.476, 1.514, 16.198], [5.825, 1.601, 20.078], [1.447, 4.757, 16.588], [9.966, 6.853, 20.354], [2.952, 8.613, 17.861], [8.598, 6.856, 21.823], [6.154, 10.351, 21.89], [7.3, 8.604, 21.457], [8.551, 5.105, 19.87], [7.5, 7.173, 14.589], [0.9, 3.353, 21.892], [8.596, 10.356, 21.834], [3.297, 1.6, 19.884], [1.635, 1.971, 16.578], [0.512, 0.143, 16.488], [0.756, 10.034, 12.346], [7.302, 1.602, 21.461], [9.962, 10.356, 20.358], [3.345, 3.348, 21.841], [5.454, 10.106, 16.313], [8.231, 1.657, 17.818], [5.825, 5.104, 20.071], [6.156, 3.356, 21.886], [0.903, 6.85, 21.886], [9.578, 7.33, 14.677], [8.595, 3.354, 21.826], [0.623, 8.309, 13.661], [3.297, 5.099, 19.885], [8.272, 4.913, 17.789], [0.579, 1.604, 20.076], [6.156, 6.855, 21.885], [4.73, 6.874, 11.872], [3.787, 8.924, 16.131], [5.399, 7.245, 15.259], [3.05, 7.183, 11.316], [3.632, 7.747, 14.473], [6.709, 3.784, 13.562], [1.334, 10.025, 14.774], [10.485, 3.018, 14.127], [2.618, 0.081, 13.335], [9.45, 5.022, 16.158]]}, "structure_after_r2SCAN": {"cell_angstrom": [10.5, 10.5, 27.0], "elements": "O O Si O Si O Si O O O O Si O Si O O Si O O O O O O Si O O O O Si O O O Si Si Si O O Si O O Si O Si O O Si Si O O Si O Si Si O Si Si O O O O O O O O O O O Si O O Si Si O O Hf Hf O O O Hf Hf O O O O Hf Hf O Hf O Hf Hf O O O O O O O Hf Hf O O O O O O O O O Hf Hf O O O Hf Hf O O Hf O Hf O O O O Hf O Hf Hf O Hf Hf O O O O O Hf O Hf O O O O O Al Mg Al O O Mg O", "tags": "000011001110110101010000001100001000010110110011101011110100011001001010111221221112122122212111212211112111122112121222212221112221122212121221111111111", "positions_angstrom": [[2.664, 7.051, 7.325], [5.564, 3.476, 7.796], [6.219, 0.589, 6.826], [2.446, 10.055, 8.736], [4.054, 3.29, 11.808], [3.943, 5.157, 16.151], [6.163, 3.412, 6.296], [1.375, 8.033, 5.292], [8.503, 9.833, 11.316], [6.731, 6.608, 9.927], [10.205, 7.3, 11.985], [8.824, 4.387, 7.114], [5.072, 4.134, 12.655], [5.256, 1.074, 13.282], [7.292, 1.156, 7.938], [1.494, 5.896, 10.711], [5.41, 6.345, 5.802], [4.014, 7.306, 9.604], [6.736, 7.254, 5.493], [0.009, 10.422, 9.786], [0.376, 8.959, 7.544], [8.032, 5.595, 7.794], [9.531, 3.603, 8.354], [0.558, 3.048, 8.376], [3.46, 4.846, 8.374], [6.916, 9.828, 6.092], [3.987, 1.712, 12.387], [6.345, 0.41, 12.288], [0.179, 8.973, 5.945], [4.008, 6.889, 5.108], [3.392, 2.081, 8.396], [5.607, 4.732, 5.478], [1.263, 4.236, 11.096], [7.649, 8.38, 6.284], [3.836, 6.4, 8.252], [9.908, 4.815, 5.973], [5.872, 1.86, 5.829], [9.909, 0.152, 11.283], [5.21, 6.528, 7.401], [1.286, 8.136, 9.968], [9.47, 3.05, 12.548], [7.77, 8.082, 7.894], [5.485, 7.432, 10.574], [9.449, 6.791, 9.544], [9.162, 8.438, 5.646], [3.307, 0.58, 7.774], [7.958, 6.796, 8.823], [9.741, 1.709, 11.656], [10.338, 4.249, 11.806], [0.934, 4.253, 5.868], [2.525, 3.867, 12.004], [4.21, 3.451, 8.66], [6.976, 9.542, 11.748], [4.495, 10.331, 14.057], [0.976, 9.466, 8.939], [4.949, 6.352, 16.555], [0.987, 2.714, 5.246], [4.462, 3.404, 10.26], [1.383, 4.032, 7.397], [1.86, 5.415, 5.234], [4.829, 0.07, 7.522], [1.221, 3.233, 9.837], [5.96, 8.973, 10.588], [2.594, 0.757, 6.319], [7.766, 3.491, 6.314], [7.945, 3.413, 12.635], [0.278, 0.039, 5.439], [2.464, 6.873, 5.705], [7.009, 8.318, 12.82], [0.528, 1.597, 7.628], [0.18, 7.01, 10.52], [1.073, 1.298, 6.098], [7.104, 8.561, 15.893], [9.929, 8.611, 16.546], [-0.113, 6.532, 16.212], [1.494, 8.516, 21.33], [0.024, 8.52, 19.937], [4.098, 1.284, 16.18], [7.994, 8.528, 19.729], [1.496, 1.515, 21.33], [8.146, 8.659, 17.544], [9.143, 10.382, 18.113], [6.399, 6.188, 17.217], [0.348, 10.268, 21.751], [1.43, 10.23, 17.777], [1.495, 5.013, 21.328], [9.412, 3.266, 20.214], [3.406, 3.28, 18.128], [6.749, 5.018, 21.314], [2.793, 6.765, 21.7], [4.158, 6.767, 20.224], [2.797, 1.432, 17.59], [2.792, 10.266, 21.705], [9.253, 3.228, 18.061], [1.334, 7.049, 14.832], [2.393, 8.229, 12.693], [7.995, 1.517, 19.732], [6.002, 2.15, 14.199], [0.027, 5.015, 19.931], [4.156, 10.267, 20.227], [2.598, 5.062, 17.578], [6.601, -0.035, 17.394], [3.976, 10.122, 18.104], [1.392, 6.859, 17.665], [2.74, 8.521, 19.744], [6.866, 5.254, 14.402], [8.998, 6.744, 18.003], [4.022, 6.882, 17.923], [6.691, 3.221, 17.466], [5.27, 8.518, 19.931], [4.159, 3.266, 20.224], [-0.327, 3.209, 15.938], [9.017, 1.449, 16.047], [5.272, 1.515, 19.938], [1.04, 4.66, 16.442], [9.414, 6.767, 20.213], [2.483, 8.543, 17.694], [8.045, 6.77, 21.682], [5.602, 10.265, 21.749], [6.747, 8.518, 21.316], [7.998, 5.019, 19.729], [7.16, 7.164, 14.394], [0.348, 3.267, 21.751], [8.044, 10.27, 21.692], [2.744, 1.514, 19.744], [1.142, 1.893, 16.512], [0.044, 0.066, 16.37], [0.475, 10.009, 12.328], [6.75, 1.516, 21.32], [9.41, 10.27, 20.217], [2.792, 3.262, 21.7], [4.967, 10.07, 16.142], [7.744, 1.575, 17.646], [5.272, 5.018, 19.93], [5.603, 3.27, 21.745], [0.351, 6.764, 21.745], [9.228, 7.268, 14.54], [8.043, 3.268, 21.685], [0.29, 8.267, 13.598], [2.744, 5.013, 19.744], [7.808, 4.829, 17.637], [0.026, 1.518, 19.935], [5.604, 6.769, 21.744], [4.548, 7.0, 11.832], [3.345, 8.827, 15.955], [5.083, 7.217, 15.185], [2.874, 7.352, 11.199], [3.273, 7.506, 14.39], [6.512, 3.765, 13.554], [0.992, 9.94, 14.747], [10.197, 2.95, 14.012], [2.386, -0.173, 13.268], [9.041, 4.94, 16.046]]}, "run_times": ["melt and quench of 2 cells with the learned potential PET-MAD, 64 runs (153 atoms): 1,910 to 5,342 s each on 4 vCPUs (AMD EPYC, Intel Xeon).", "r²SCAN relaxation, 128 runs (153 atoms): 105 to 599 s each on 16 vCPUs (AMD EPYC, Intel Xeon).", "HSE06 single point, 3 runs (153 atoms): 315 to 392 s each on 16 vCPUs (AMD EPYC)."]}